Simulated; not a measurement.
{"formula": "KSeCN", "space_group": "P2_1/c", "property": "band gap", "method": {"name": "HSE06, without phonons or spin–orbit coupling, but for the values that name the coupling", "program": "dft"}, "values": {"band_gap_eV": 4.95, "gap_type": "direct", "valence_top_at": "Γ", "conduction_bottom_at": "Γ", "least_direct_gap_eV": 4.95, "band_gap_with_spin_orbit_eV": 4.91}, "structure": {"cell": {"a": 4.46, "b": 7.535, "c": 11.351, "beta": 102.85}, "sites": [["K", "4e", 0.1232, 0.2003, 0.4039], ["C", "4e", 0.3447, 0.7153, 0.3807], ["N", "4e", 0.2536, 0.6673, 0.9312], ["Se", "4e", 0.4863, 0.5393, 0.3024]], "relaxed_in": "r²SCAN+rVV10", "starting_structure": "a calculated one from the Materials Project"}, "ground_state": {"method": "r²SCAN+rVV10", "program": "dft", "energy_above_hull_meV_per_atom": 153, "band_gap_eV": 4.35, "magnetic_order": "none"}, "notes_on_the_results": {"notes": ["The gap with spin–orbit coupling is HSE06's, less the 0.04 eV that the coupling takes from the gap in r²SCAN on this structure."], "on_the_method": {"known_error": "In our tests on crystals other than halides to which it gave 4 to 6 eV, HSE06 missed 14 measured band gaps by 0.4 eV on average, nearly always too narrow, and 28 edges of absorption by as much, either way."}}, "run_times": {"this_property": ["HSE06 single point with band energies (16 atoms, 20 k-points, bands at 6 k-points): 23 s on 16 vCPUs (AMD EPYC).", "r²SCAN single point (16 atoms, 30 k-points): 10 s on 4 vCPUs (AMD EPYC).", "r²SCAN single point (16 atoms, 120 k-points): 12 s on 16 vCPUs (AMD EPYC).", "r²SCAN single point with band energies (16 atoms, 30 k-points, bands at 86 k-points): 15 s on 16 vCPUs (AMD EPYC).", "r²SCAN single point with band energies (16 atoms, 30 k-points, bands at 11 k-points): 14 s on 4 vCPUs (AMD EPYC).", "r²SCAN+SOC single point with band energies (16 atoms, 30 k-points, with a search for the band edges over many further k-points): 16 s on 16 vCPUs (AMD EPYC).", "Together these used 19 vCPU-minutes.", "Of these, the runs added for a study of the band edges with spin–orbit coupling (methods run: r²SCAN, r²SCAN+SOC) used 13 vCPU-minutes.", "A calculation may also rest on runs that weren't added for it."]}}